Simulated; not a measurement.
{"formula": "Mg2Hf2Zr", "space_group": "I4/mmm", "property": "orbital make-up of the electronic states", "method": {"name": "r²SCAN, with Löwdin's projections of the states", "program": "our DFT code", "known_error": "In our tests on 61 crystals, our DFT code and VASP agreed within 0.05 eV on a centre and 1 point on a share nine times in ten, but another choice of orbitals often changes a share by 10 to 60% of itself, and typically moves a centre by 0.1 eV, or by 0.3 for an early metal's d and 0.7 for a metal's p."}, "notes": ["Our DFT code projects the states on free atoms' orbitals, made orthogonal by Löwdin's method, and our own script averages over energy, so counts and shares are approximate.", "A shell's centre is the mean energy of the middle 80% of its filled states, over all its element's atoms, and its marks are the means around their 10% and 90% points. Its count includes its share of the bonds, so a formally empty shell has one too.", "Energies are from the Fermi level, and states are counted down to −17 eV. A shell may have gaps between its marks, so its centre is a mean and needn't be a level. Weight in a distant band can pull a mark far out, and the centre too.", "Densities of states are of both spins, and are converged to about 5%, except beside narrow peaks and in dips. Those at the Fermi level are averaged over about 0.1 eV, so beside a steep edge they take in its tail.", "The rest of the states lies in shells that aren't named, such as most elements' outer s, or in no orbital, as between the atoms. Most metals' empty p shells aren't projected on, so their neighbours' counts and shares take in part of that weight.", "These states are calculated without spin–orbit coupling, which would split Hf 5d."], "structure": {"cell": {"a": 3.167, "c": 22.275}, "sites": [["Mg", "4e", 0, 0, 0.2012], ["Hf", "4e", 0, 0, 0.4005], ["Zr", "2a", 0, 0, 0]], "relaxed_in": "r²SCAN", "starting_structure": "a calculated one from the Alexandria database"}, "values": {"filled_shells": {"Hf 5d": {"electrons_per_atom": 3.3, "centre_eV": -1.47, "lower_mark_eV": -3.1, "upper_mark_eV": -0.3}, "Zr 4d": {"electrons_per_atom": 3.1, "centre_eV": -1.63, "lower_mark_eV": -3.0, "upper_mark_eV": -0.4}}, "states_at_the_fermi_level_per_eV_per_atom": 0.66, "mean_states_per_eV_per_atom_in_ranges_from_the_fermi_level": {"−1.5 to 0 eV": 0.84, "−0.3 to 0 eV": 0.74, "0 to 0.3 eV": 0.62, "0 to 1.5 eV": 0.9}, "shares_at_the_fermi_level_percent": {"Hf 5d": 57, "Zr 4d": 15, "the rest": 27}, "states_at_the_fermi_level_per_eV_per_atom_of_its_element": {"Hf 5d": 0.94, "Zr 4d": 0.5}}, "ground_state": {"method": "r²SCAN", "program": "our DFT code", "energy_above_hull_meV_per_atom": 49, "magnetic_order": "none"}, "notes_on_the_results": {"notes": ["Within 1.5 eV of the Fermi level the density of states, per eV and atom and averaged over about 0.1 eV, is highest (1.58) at +0.80 eV. It stays above half of that from +0.48 to +1.03 eV. Within 1.5 eV of the Fermi level it is lowest (0.60) at +0.20 eV."]}, "run_times": {"this_property": ["Our DFT code, r²SCAN single point with density of states (5 atoms, 11×11×11 k-mesh, 21×21×21 k-mesh for the density of states): 25 s on 16 vCPUs (AMD EPYC)."]}}